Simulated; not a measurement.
{"formula": "Ca3Ce2ThAs6", "space_group": "C2/m", "property": "effective masses", "method": {"name": "r²SCAN+rVV10 without spin–orbit coupling or phonons, as the bare bands' conductivity masses, averaged over each edge's carriers at 300 K", "program": "The DFT code and BoltzTraP2 26.3.1"}, "notes": ["A carrier's mass is the harmonic mean over directions.", "The distance to the next band is the least at one k-point, among the states within 0.1 eV of the edge.", "A density-of-states mass gives the effective density of states at 300 K, and can lie under the conductivity mass where a band isn't parabolic.", "Values are capped at 50 mₑ. A heavier mass is only rough, and the interpolation's noise can make it far too light.", "In reality an actinide's 5f bands are much changed by spin–orbit coupling and by correlation, which are left out, so the figures for any edge that is made of them are only a rough guide.", "Coordinates of k are in the reciprocal axes of the conventional cell.", "The remaining notes are on the crystal's structure and ground state.", "r²SCAN leaves the 4f electron of trivalent Ce at the Fermi level, which can make an insulator a metal. A partly filled 4f shell has several states in r²SCAN, and a calculation can end in one that is up to 0.1 eV per atom above the lowest."], "caution": "Some of these results are doubtful; see the notes after them.", "structure": {"cell": {"a": 7.353, "b": 12.74, "c": 7.241, "beta": 109.79}, "sites": [["Ca", "2a", 0, 0, 0], ["Ca", "4g", 0, 0.3337, 0], ["Ce", "4h", 0, 0.1668, 0.5], ["Th", "2d", 0, 0.5, 0.5], ["As", "4i", 0.2418, 0, 0.7376], ["As", "8j", 0.2478, 0.3313, 0.7371]], "relaxed_in": "r²SCAN+rVV10", "starting_structure": "a calculated one from the Alexandria database"}, "values": {"electron_mass_mₑ": "over 50", "electron_masses_by_direction_mₑ": {"at 9° from the normal to the ab plane": 46, "at 9° from a": "over 50", "along b": "over 50"}, "electron_density_of_states_mass_mₑ": 25, "effective_density_of_conduction_states_at_300_K_per_cm3": 3.1e+21, "conduction_bottom_at": "zone-boundary point k = (0, 1, 0.5)", "distance_to_the_next_conduction_band_eV": 0.0, "hole_mass_mₑ": 1.2, "hole_masses_by_direction_mₑ": {"at 4° from a": 1.2, "along b": 1.2, "at 4° from the normal to the ab plane": 1.3}, "hole_density_of_states_mass_mₑ": 1.8, "effective_density_of_valence_states_at_300_K_per_cm3": 6.1e+19, "valence_top_at": "Γ", "distance_to_the_next_valence_band_eV": 0.0}, "ground_state": {"method": "r²SCAN+rVV10", "program": "dft", "energy_above_hull_meV_per_atom": 1, "magnetic_order": "none"}, "notes_on_the_results": {"notes": ["Electrons, whose edge lies at the zone-boundary point k = (0, 1, 0.5): 45.9 mₑ at 9° from the normal to the ab plane, 80 at 9° from a and 110 along b, with a harmonic mean of 70. Their density-of-states mass, with all bands and valleys, is 24.9 mₑ. At the edge's own wavevector, the next band lies 0.07 eV higher. Among the states within 0.1 eV of the edge, that vertical distance falls to zero.", "Two bands meet at the valence top, to within 5 meV.", "HSE06 puts the conduction bottom at zone-boundary point k = (0.5, 0.5, −0.5), so the electrons' masses may differ from these.", "The conduction band may be cerium's 4f, which r²SCAN misplaces.", "The remaining notes are on the crystal's structure and ground state.", "At its size, the gap in r²SCAN+rVV10 is typically 20 to 40% too narrow, by our tests, and can be under half the real one.", "Its Ce comes out tetravalent, with no moment, which is doubtful in a compound without N, O, F or Cl: in our tests Ce was trivalent in all 30 such compounds that had a gap and a measured structure, though most of their formulas ask for that. So the real crystal, if it exists, may have moments on Ce, and then a narrower gap or none, whatever the method's usual error."], "on_the_method": {"known_error": "We have no test on bands as narrow as its electrons', whose masses depend strongly on the functional, and whose real carriers often hop as small polarons."}}, "run_times": {"this_property": ["r²SCAN+rVV10 single point with band energies, 6 runs (12 atoms, 80 k-points): from 20 s (bands at 122 k-points) to 39 s (bands at 320 k-points) on 16 vCPUs, summing to 2.5 min.", "r²SCAN+rVV10 single point with band energies (12 atoms, 80 k-points, bands at 1 k-point): 29 s on 4 vCPUs (Intel Xeon).", "BoltzTraP2, band interpolation and Boltzmann transport (12 atoms, 20 bands, 704 irreducible k-points): 48 s on 4 vCPUs (AMD EPYC).", "Together these used 45 vCPU-minutes."]}}